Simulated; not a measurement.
{"formula": "HfNiAl3", "space_group": "Pnma", "property": "relaxed structure and formation energy", "method": {"name": "r²SCAN", "program": "dft", "known_error": "On alloys and other crystals with few anions or none in our tests, it missed measured formation enthalpies by 0.05 eV per atom and volumes by 1.5% on average. Its competing phases and elements may have used any of our builds. Put on one zero, their energies agreed within 0.13 meV per atom in nine of ten, but about one magnetic run in fifty ended in another state."}, "notes": ["A learned potential took the relaxation's first steps, and DFT finished it. No distortion of lower symmetry was looked for, except any that an order of spins or orbitals brings, so the crystal may be unstable against one.", "The values with spin–orbit coupling rest on a further run, with no atom moved. All the others leave it out.", "The hull is built from a list of measured and predicted phases of these elements, in the same method. Most of those were relaxed by a learned potential and then loosely by DFT, which in a few left the potential's cell as it was.", "In our tests the cohesive energies of 22 transition metals missed by 0.4 eV per atom on average, and a compound carries its elements' errors in proportion.", "The states at the Fermi level are averaged over about 0.1 eV.", "A label such as Al1 counts that element's sites, in the structure's order.", "The formation energy is relative to hcp Hf, ferromagnetic fcc Ni and fcc Al.", "Our list of phases has no other structure of this formula, so none was compared."], "values": {"formation_energy_eV_per_atom": -0.532, "energy_above_hull_meV_per_atom": 72, "cohesive_energy_eV_per_atom": 4.89, "band_gap_eV": 0.0, "states_at_fermi_level_per_eV_per_atom": 0.36, "unenhanced_sommerfeld_coefficient_mJ_per_K2_per_mol_of_atoms": 0.85, "density_g_per_cm3": 6.78, "volume_Å3_per_atom": 15.58, "magnetic_order": "none", "formation_energy_with_spin_orbit_eV_per_atom": -0.53, "band_gap_with_spin_orbit_eV": 0.0, "states_at_fermi_level_with_spin_orbit_per_eV_per_atom": 0.36, "dimensions_of_bonding": 3, "is_polar": false, "nearest_neighbours_Å": {"Ni–Al": 2.31, "Hf–Al": 2.88}, "neighbours": {"Hf": "11 Al at 2.88 to 3.43 Å, 2 Ni at 3.00 Å and 2 Hf at 3.45 Å", "Ni": "7 Al at 2.31 to 2.43 Å and 2 Hf at 3.00 Å", "Al1": "3 Ni (1 at 2.35 and 2 at 2.43 Å), 6 Al (1 at 2.60, 3 at 2.72 and 2 at 2.96 Å) and 3 Hf (2 at 2.93 and 1 at 3.12 Å) [distorted cuboctahedron]", "Al2": "2 Ni at 2.42 Å, 6 Al at 2.60 to 2.87 Å and 4 Hf (2 at 2.88, 1 at 3.29 and 1 at 3.43 Å)", "Al3": "2 Ni at 2.31 Å (153° apart), 6 Al (2 at 2.79, 2 at 2.87 and 2 at 2.96 Å) and 4 Hf (2 at 2.95, 1 at 3.02 and 1 at 3.38 Å)"}, "shortest_distances_of_other_pairs_Å": {"Ni–Ni": 3.87}, "lowest_mixture_of_other_formulas": [{"formula": "Hf6Ni7Al16", "space_group": "Fm-3m", "share_of_atoms": 0.446, "formation_energy_eV_per_atom": -0.652, "structure_is_by_analogy": true}, {"formula": "HfAl2", "space_group": "P6_3/mmc", "share_of_atoms": 0.323, "formation_energy_eV_per_atom": -0.512, "structure_is_from": "the Materials Project"}, {"formula": "Ni2Al3", "space_group": "P-3m1", "share_of_atoms": 0.231, "formation_energy_eV_per_atom": -0.64, "structure_is_from": "the Materials Project"}], "energy_above_that_mixture_meV_per_atom": 72}, "structure": {"cell": {"a": 7.896, "b": 3.875, "c": 10.188}, "sites": [["Hf", "4c", 0.1801, 0.25, 0.0087], ["Ni", "4c", 0.1076, 0.25, 0.3545], ["Al", "4c", 0.0582, 0.25, 0.5822], ["Al", "4c", 0.3568, 0.25, 0.7157], ["Al", "4c", 0.3901, 0.25, 0.2976]], "relaxed_in": "r²SCAN", "before_relaxation": {"source": "a calculated one from the Alexandria database", "space_group": "Pnma", "cell": {"a": 7.918, "b": 3.922, "c": 10.25}, "sites": [["Hf", "4c", 0.1796, 0.25, 0.0096], ["Ni", "4c", 0.1057, 0.25, 0.3544], ["Al", "4c", 0.0595, 0.25, 0.5823], ["Al", "4c", 0.3569, 0.25, 0.7155], ["Al", "4c", 0.3901, 0.25, 0.3005]]}}, "notes_on_the_results": {"notes": ["The relaxed crystal is itself among the listed phases, one from Alexandria.", "No lower state came from starting with parallel or opposed spins."]}, "run_times": {"relaxation_and_ground_state": ["The learned potential PET-OMat, first guess at the structure, which DFT may not use (20 atoms): 9 s on 4 vCPUs (Intel Xeon).", "r²SCAN single point, 3 runs (20 atoms): from 21 s (120 k-points, light settings) to 30 s (36 k-points, spin-polarised) on 4 vCPUs (AMD EPYC), summing to 72 s.", "r²SCAN single point, 9 runs: from 12 s (20 atoms, 120 k-points, spin-polarised, light settings) to 49 s (40 atoms, 72 k-points, spin-polarised, light settings) on 16 vCPUs (AMD EPYC), summing to 3.3 min.", "r²SCAN relaxation (20 atoms, 120 k-points, 5 steps): 15 s on 16 vCPUs (AMD EPYC).", "r²SCAN single point with band energies (20 atoms, 144 k-points, bands at 165 k-points): 26 s on 16 vCPUs (AMD EPYC).", "r²SCAN single point with density of states (20 atoms, 72 k-points, 576-point k-mesh for the density of states): 17 s on 16 vCPUs (AMD EPYC).", "r²SCAN+SOC single point with density of states (20 atoms, 72 k-points, 576-point k-mesh for the density of states): 60 s on 16 vCPUs (AMD EPYC).", "Together these used 90 vCPU-minutes."]}}